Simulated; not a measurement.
{"property": "binding energies and charge levels of a defect pair", "host": "α-Al₂O₃", "formula": "Al2O3", "space_group": "R-3c", "defect": "La on a site of Al next to Zn on a site of Al", "symbol": "La_Al–Zn_Al", "method": "The defects' values and the gaps are calculated by DFT, and not measured. The main ones are the hybrid HSE06's, with PBE0's and r²SCAN's beside them where those were obtained. The program is the DFT code, a plane-wave PAW code, at 420 eV, with one mean-value k-point in each supercell. In every functional the cell is held at r²SCAN's lattice, and the host's sites and the distances between them are r²SCAN's. At each charge r²SCAN relaxed many starts in the small cell (sites, bonds made or broken, spins and random moves), and the best of those in the main cell. HSE06 then relaxed the best few at the charges that might be stable, with further starts where a carrier might settle on one atom. PBE0, whose gap is wider, relaxed HSE06's lowest states again. Charged cells have Kumagai and Oba's correction (Phys. Rev. B 89, 195205), by our own code, with the static permittivity. Band edges are the perfect crystal's in the same functional, a hybrid's from a coarse mesh plus r²SCAN's change to a fine one, and they aren't shifted to the measured gap. As a check of the size, r²SCAN's lowest structures were relaxed again in the large cell. There is no spin–orbit coupling, dispersion term or vibrational energy. Each run's spin is collinear and fixed. Open shells with no net spin were tried only on dangling bonds in a covalent crystal, or where some moments had turned over by themselves. Holes on separate anions were mostly tried only with parallel spins, so their net spin is undecided.", "known_error": "Against 60 measured levels of pairs, most of them in Si and none a deep one in an oxide, this method's HSE06 missed by 0.09 eV on average and by at most 0.42, so close levels or spins may be in the wrong order, and 14 of the 60 came out metastable or at or beyond a band's edge. Against 18 measured binding energies HSE06 missed by 0.21 eV on average and by at most 0.74, nearly always binding too strongly. Other functionals' values weren't checked against measurements. Levels in wide-gap oxides and nitrides are probably less sure, since they move with the share of exact exchange. The large cell moved about 95% of r²SCAN's levels and bindings by 0.09 eV or less, though it tends to move a layered host's further. Searching 61 defects again, with three times the random moves, found a lower state in HSE06 for 5 of them, by 0.2 to 0.5 eV, and at 7 of 183 stable charges.", "definitions": "The two parts are nearest neighbours of their kinds of site, and an interstitial lies beside its partner or on an atom beside it. A binding energy is the separate parts' energy less the pair's, so it's positive where they attract. At a fixed charge the parts share it in the cheapest way that their counted states allow, which may leave a hole (h⁺) or an electron (e⁻) to the crystal. At a given Fermi level each has its own stable charge, and electrons come and go at that level. A neutral defect is the lowest of its neutral state and its charged ones with their carriers given to the crystal, at the band's edge or self-trapped. Each charge has the lowest sites, shape and spin that were found for it, so a level may join states on unlike sites. Levels are thermodynamic. Stable charges, structures and unlabelled values are HSE06's. A level at or just beyond an edge is of a localised state, and may lie inside the real gap, above all where HSE06's is too narrow. Another functional's values are for the same charges, from its own valence band, and may lie outside its own gap. They're left out where no such state was obtained in it, or its lowest isn't counted. A state isn't counted if a carrier has over 30% of its weight spread on the far half of the atoms, so shallow, hydrogen-like levels are missing, and such a donor or acceptor shows as charged across the gap. Nor is one in which the host breaks down at an extreme charge, by joining its anions with more holes than the parts bring or by further atoms leaving their sites, though most that have a milder charge's shape do count, as do most pairs with v_O at +2. Such states weren't searched in full. A state's energy is its cell's less the perfect cell's, with its electrons exchanged at the valence band's top and no reservoir for its atoms. Its nearest atoms are in Å from its middle. An atom's moment is the spin in its share of the cell, which can be a neighbour's dangling bond's. A small v is a vacancy.", "notes_with_values_in_HSE06_unless_they_name_another_method": ["Some of these results are doubtful; see the notes after them."], "band_gap_eV": {"HSE06": 8.11, "PBE0": 8.86, "r2SCAN": 7.14}, "binding_energies": {"at_fixed_charge": [{"reaction": "La_Al(+2) + Zn_Al(+1) → La_Al–Zn_Al(+3)", "doubt": "Undecided, since in HSE06 it would move by +2.4 eV with the rearranged states that aren't counted.", "binding_eV": {"HSE06": 0.17, "PBE0": 0.22, "r2SCAN": -0.4, "r2SCAN_in_the_large_cell": -0.31}}, {"reaction": "La_Al(+1) + Zn_Al(+1) → La_Al–Zn_Al(+2)", "doubt": "Undecided, since in HSE06 it would move by +0.8 eV with the rearranged states that aren't counted.", "binding_eV": {"HSE06": 0.49, "PBE0": 0.54, "r2SCAN": 0.0, "r2SCAN_in_the_large_cell": 0.05}}, {"reaction": "La_Al(+1) + Zn_Al(0) → La_Al–Zn_Al(+1)", "binding_eV": {"HSE06": 0.66, "PBE0": 0.69, "r2SCAN": 0.38, "r2SCAN_in_the_large_cell": 0.42}}, {"reaction": "La_Al(0) + Zn_Al(0) → La_Al–Zn_Al(0)", "binding_eV": {"HSE06": 0.75, "PBE0": 0.78, "r2SCAN": 0.45, "r2SCAN_in_the_large_cell": 0.47}}, {"reaction": "La_Al(0) + Zn_Al(-1) → La_Al–Zn_Al(-1)", "binding_eV": {"HSE06": 0.11, "PBE0": 0.11, "r2SCAN": 0.13, "r2SCAN_in_the_large_cell": 0.13}}], "by_fermi_level_in_HSE06": [{"fermi_level": "the valence band's top", "reaction": "La_Al(+2) + Zn_Al(+1) → La_Al–Zn_Al(+3)", "doubt": "Undecided, since in HSE06 it would move by +2.4 eV with the rearranged states that aren't counted.", "binding_eV": {"HSE06": 0.17}}, {"fermi_level": "mid-gap", "reaction": "La_Al(0) + Zn_Al(-1) → La_Al–Zn_Al(-1)", "binding_eV": {"HSE06": 0.11}}, {"fermi_level": "the conduction band's bottom", "reaction": "La_Al(0) + Zn_Al(-1) → La_Al–Zn_Al(-1)", "binding_eV": {"HSE06": 0.11}}], "between_neutral_defects_in_HSE06": {"binding_eV": {"HSE06": 0.75}, "with_their_carriers_in_the_crystal": []}, "further_apart_in_r2SCAN": {"charge": -1, "about": "Some pairings beyond nearest neighbours, on the nearest pair's kinds of site, each relaxed once at its spin, with no search. A negative energy means that it's bound more strongly.", "pairings": [{"sites_apart_Å": 3.85, "energy_above_the_nearest_pair_eV": {"r2SCAN": -0.04}}]}}, "stable_charges_in_HSE06": [3, 2, 1, 0, -1], "charge_transition_levels": [{"transition": "(+3/+2)", "above_valence_band_eV": {"HSE06": 0.04, "PBE0": 0.42, "r2SCAN": -0.54, "r2SCAN_in_the_large_cell": -0.5}, "below_conduction_band_in_HSE06_eV": 8.06}, {"transition": "(+2/+1)", "above_valence_band_eV": {"HSE06": 0.39, "PBE0": 0.77, "r2SCAN": -0.14, "r2SCAN_in_the_large_cell": -0.12}, "below_conduction_band_in_HSE06_eV": 7.72}, {"transition": "(+1/0)", "above_valence_band_eV": {"HSE06": 0.69, "PBE0": 1.07, "r2SCAN": 0.22, "r2SCAN_in_the_large_cell": 0.24}, "below_conduction_band_in_HSE06_eV": 7.42}, {"transition": "(0/-1)", "above_valence_band_eV": {"HSE06": 1.66, "PBE0": 2.04, "r2SCAN": 1.09, "r2SCAN_in_the_large_cell": 1.11}, "below_conduction_band_in_HSE06_eV": 6.44}], "parts_alone": {"La_Al": {"stable_charges_in_HSE06": [2, 1, 0], "charge_transition_levels": [{"transition": "(+2/+1)", "above_valence_band_eV": {"HSE06": 0.36, "PBE0": 0.74, "r2SCAN": -0.15, "r2SCAN_in_the_large_cell": -0.14}, "below_conduction_band_in_HSE06_eV": 7.74}, {"transition": "(+1/0)", "above_valence_band_eV": {"HSE06": 0.78, "PBE0": 1.16, "r2SCAN": 0.3, "r2SCAN_in_the_large_cell": 0.28}, "below_conduction_band_in_HSE06_eV": 7.33}]}, "Zn_Al": {"stable_charges_in_HSE06": [1, 0, -1], "charge_transition_levels": [{"transition": "(+1/0)", "above_valence_band_eV": {"HSE06": 0.56, "PBE0": 0.92, "r2SCAN": 0.24, "r2SCAN_in_the_large_cell": 0.25}, "below_conduction_band_in_HSE06_eV": 7.55}, {"transition": "(0/-1)", "above_valence_band_eV": {"HSE06": 1.02, "PBE0": 1.38, "r2SCAN": 0.76, "r2SCAN_in_the_large_cell": 0.77}, "below_conduction_band_in_HSE06_eV": 7.09}]}}, "states": [{"method": "HSE06", "charge": 3, "stable_for_fermi_levels_eV": [0.0, 0.04], "net_spin_μB": 4, "structure": "One La lies 0.55 Å from a 6-fold site of Al, with 10 O at 2.20 to 3.07 Å. One Zn lies 0.45 Å from a 6-fold site of Al, with 4 O at 1.86 to 2.08 Å. Those two atoms are 3.38 Å apart. Its largest moments, in μB, are 0.74 on O, 0.64 on O, 0.60 on O, 0.56 on O, 0.33 on O and 0.29 on O.", "energy_eV": {"HSE06": -8489.308}, "of_which_Kumagai_Oba_correction_eV": 2.058, "nearest_atoms": ["La 0.01 -1.34 -1.03", "Zn -0.01 1.34 1.03", "O 0.83 2.96 1.41", "O -1.84 1.27 1.52", "O 1.05 -0.21 1.32", "O -0.88 0.64 -0.72", "O -1.24 -3.17 -0.70", "O 2.22 -1.62 -0.68", "O 0.74 -0.03 -2.95", "O -1.50 -1.41 -2.95", "O 0.80 -2.68 -2.94", "O -0.71 2.78 -0.95", "O 1.66 1.24 -0.91", "O -3.15 -4.09 -0.87", "O 3.98 -2.81 -0.89"], "next_state_found": {"method": "HSE06", "higher_by_eV": {"HSE06": 0.01}, "net_spin_μB": 2, "structure": "One La lies 0.55 Å from a 6-fold site of Al, with 10 O at 2.20 to 3.06 Å. One Zn lies 0.45 Å from a 6-fold site of Al, with 4 O at 1.86 to 2.07 Å. Those two atoms are 3.38 Å apart. Its largest moments, in μB, are 0.75 on O, -0.64 on O, 0.60 on O, 0.56 on O, 0.34 on O and 0.29 on O. With opposed moments it may be a broken-symmetry stand-in, in which case the true spin state and the gaps to other spins may differ."}}, {"method": "HSE06", "charge": 2, "stable_for_fermi_levels_eV": [0.04, 0.39], "net_spin_μB": 3, "structure": "One Zn lies 0.45 Å from a 6-fold site of Al, with 4 O at 1.86 to 2.07 Å. One La lies 0.57 Å from a 6-fold site of Al, with 10 O at 2.15 to 3.00 Å. Those two atoms are 3.34 Å apart. Its largest moments, in μB, are 0.73 on O, 0.60 on O, 0.59 on O, 0.33 on O and 0.30 on O.", "energy_eV": {"HSE06": -8489.266}, "of_which_Kumagai_Oba_correction_eV": 1.105, "nearest_atoms": ["Zn -0.04 1.32 1.03", "La 0.04 -1.32 -1.03", "O 0.81 2.93 1.40", "O -1.86 1.23 1.52", "O 1.03 -0.24 1.31", "O -0.91 0.65 -0.72", "O -1.10 -3.11 -0.74", "O 2.23 -1.65 -0.68", "O 0.72 -0.04 -2.98", "O -1.52 -1.43 -2.95", "O 0.79 -2.70 -2.96", "O -0.73 2.75 -0.95", "O 1.65 1.21 -0.92", "O 3.97 -2.84 -0.90"], "next_state_found": {"method": "HSE06", "higher_by_eV": {"HSE06": 0.03}, "net_spin_μB": 1, "structure": "One La lies 0.57 Å from a 6-fold site of Al, with 10 O at 2.15 to 3.00 Å. One Zn lies 0.46 Å from a 6-fold site of Al, with 4 O at 1.86 to 2.07 Å. Those two atoms are 3.34 Å apart. Its largest moments, in μB, are 0.74 on O, 0.60 on O, -0.58 on O, 0.33 on O and -0.30 on O. With opposed moments it may be a broken-symmetry stand-in, in which case the true spin state and the gaps to other spins may differ."}}, {"method": "HSE06", "charge": 1, "stable_for_fermi_levels_eV": [0.39, 0.69], "net_spin_μB": 2, "structure": "One Zn lies 0.31 Å from a 6-fold site of Al, with 6 O at 1.88 to 2.42 Å. One La lies 0.57 Å from a 6-fold site of Al, with 10 O at 2.15 to 2.96 Å. Those two atoms are 3.28 Å apart. Its largest moments, in μB, are 0.60 on O, 0.54 on O, 0.35 on O and 0.30 on O.", "energy_eV": {"HSE06": -8488.877}, "of_which_Kumagai_Oba_correction_eV": 0.394, "nearest_atoms": ["Zn -0.02 1.33 0.96", "La 0.02 -1.33 -0.96", "O 0.77 2.94 1.52", "O 0.99 -0.26 1.41", "O -1.85 1.22 1.58", "O -1.02 0.58 -0.69", "O -1.13 -3.13 -0.66", "O 2.20 -1.64 -0.62", "O 1.49 1.23 -0.77", "O -0.78 2.74 -0.86", "O 0.70 -0.08 -2.92", "O -1.54 -1.45 -2.88", "O 0.77 -2.72 -2.89", "O 3.93 -2.83 -0.80"], "next_state_found": {"method": "HSE06", "higher_by_eV": {"HSE06": 0.04}, "net_spin_μB": 0, "structure": "One La lies 0.57 Å from a 6-fold site of Al, with 10 O at 2.15 to 2.96 Å. One Zn lies 0.31 Å from a 6-fold site of Al, with 6 O at 1.88 to 2.42 Å. Those two atoms are 3.27 Å apart. Its largest moments, in μB, are 0.58 on O, -0.54 on O, -0.34 on O and 0.31 on O. With opposed moments it may be a broken-symmetry stand-in, in which case the true spin state and the gaps to other spins may differ."}}, {"method": "HSE06", "charge": 0, "stable_for_fermi_levels_eV": [0.69, 1.66], "net_spin_μB": 1, "structure": "One Zn lies 0.33 Å from a 6-fold site of Al, with 6 O at 1.88 to 2.43 Å. One La lies 0.59 Å from a 6-fold site of Al, with 10 O at 2.14 to 3.00 Å. Those two atoms are 3.27 Å apart. Its largest moments, in μB, are 0.55 on O and 0.35 on O.", "energy_eV": {"HSE06": -8488.189}, "of_which_Kumagai_Oba_correction_eV": 0, "nearest_atoms": ["Zn 0.02 1.32 0.96", "La -0.02 -1.32 -0.96", "O 0.81 2.94 1.50", "O 1.02 -0.25 1.42", "O -1.82 1.19 1.57", "O -1.00 0.62 -0.69", "O 2.09 -1.56 -0.67", "O -1.10 -3.17 -0.67", "O 1.51 1.25 -0.78", "O -0.75 2.73 -0.86", "O 0.73 -0.08 -2.94", "O -1.52 -1.47 -2.91", "O 0.81 -2.73 -2.90"], "next_state_found": {"method": "HSE06", "higher_by_eV": {"HSE06": 0.26}, "net_spin_μB": 1, "structure": "One La lies 0.51 Å from a 6-fold site of Al, with 10 O at 2.14 to 3.02 Å. One Zn lies 0.39 Å from a 6-fold site of Al, with 6 O at 1.87 to 2.35 Å. Those two atoms are 2.98 Å apart. Its largest moments, in μB, are 0.46 on O and 0.42 on O."}}, {"method": "HSE06", "charge": -1, "stable_for_fermi_levels_eV": [1.66, 8.11], "net_spin_μB": 0, "structure": "One Zn lies on a 6-fold site of Al, with 6 O at 1.91 to 2.27 Å. One La lies 0.58 Å from a 6-fold site of Al, with 10 O at 2.12 to 3.05 Å. Those two atoms are 3.27 Å apart.", "energy_eV": {"HSE06": -8486.525}, "of_which_Kumagai_Oba_correction_eV": -0.075, "nearest_atoms": ["Zn -0.02 1.38 0.88", "La 0.02 -1.38 -0.88", "O 0.82 2.95 1.58", "O -1.81 1.21 1.64", "O 1.02 -0.21 1.50", "O -1.03 0.46 -0.67", "O 2.14 -1.54 -0.60", "O -1.12 -3.19 -0.60", "O 1.53 1.26 -0.70", "O -0.70 2.79 -0.76", "O 0.73 -0.06 -2.86", "O -1.52 -1.48 -2.85", "O 0.83 -2.73 -2.84"], "next_state_found": {"method": "HSE06", "higher_by_eV": {"HSE06": 0.02}, "net_spin_μB": 0, "structure": "One La lies 0.51 Å from a 6-fold site of Al, with 9 O at 2.11 to 2.93 Å. One Zn lies on a 6-fold site of Al, with 6 O at 1.91 to 2.30 Å. Those two atoms are 2.98 Å apart."}}, {"method": "HSE06", "charge": -2, "stable_for_fermi_levels_eV": null, "net_spin_μB": 1, "structure": "One La lies 0.45 Å from a 6-fold site of Al, with 8 O at 2.10 to 2.96 Å. One Zn lies 0.43 Å from a 6-fold site of Al, with 5 O at 1.92 to 2.46 Å. Those two atoms are 2.76 Å apart. Its largest moments, in μB, are 0.30 on Zn, 0.21 on La and 0.10 on O.", "energy_eV": {"HSE06": -8477.635}, "of_which_Kumagai_Oba_correction_eV": 0.238}, {"method": "HSE06", "charge": -3, "stable_for_fermi_levels_eV": null, "net_spin_μB": 0, "structure": "One La lies 0.42 Å from a 6-fold site of Al, with 8 O at 2.17 to 3.01 Å. One Zn lies between the sites, with 3 O at 1.97 to 2.02 Å and 1 Al at 2.46 Å. A 6-fold site of Al is empty, 3.71 Å from the La and 1.05 Å from the Zn. Those two atoms are 2.96 Å apart.", "energy_eV": {"HSE06": -8469.337}, "of_which_Kumagai_Oba_correction_eV": 0.81}], "search": {"charges_tried": [-3, -2, -1, 0, 1, 2, 3], "r2SCAN_relaxations_in_the_small_cell": 445, "r2SCAN_relaxations_in_the_main_cell": 67, "HSE06_relaxations": 43}, "host_crystal": {"lattice": "relaxed in r²SCAN", "primitive_cell_Å": ["-4.7587 0.0000 0.0000", "2.3794 -4.1212 0.0000", "-2.3794 1.3737 4.3315"], "atoms_Å": ["Al -4.7587 0.0000 1.9243", "Al 0.0000 -2.7474 2.4072", "Al -2.3794 -1.3737 0.2415", "Al -2.3794 -1.3737 4.0901", "O -3.3008 0.0000 3.2487", "O -1.4579 -2.7474 1.0829", "O -3.1083 -2.8586 3.2487", "O -1.6504 0.1112 1.0829", "O -0.7289 -1.2626 3.2487", "O -4.0298 -1.4849 1.0829"], "static_permittivity_in_r2SCAN_xx_yy_zz": [9.3, 9.3, 11.3], "supercells": {"small": {"atoms": 80, "nearest_image_Å": 9.5}, "main": {"atoms": 190, "nearest_image_Å": 12.7, "matrix": [[-2, -3, -1], [0, 2, -1], [3, 0, -1]], "k_point": [0.23, -0.23, -0.25]}, "large": {"atoms": 380, "nearest_image_Å": 16.1}}}, "notes_on_the_results": {"notes_with_values_in_HSE06_unless_they_name_another_method": ["La_Al–Zn_Al(+3) has another spin within 0.1 eV, so its spin is undecided.", "La_Al–Zn_Al(+3) fits a point charge poorly, so its correction may be off by 0.2 eV, by a rough estimate.", "La_Al–Zn_Al(+2) has another spin within 0.1 eV, so its spin is undecided.", "La_Al–Zn_Al(+1) has another spin within 0.1 eV, so its spin is undecided.", "La_Al–Zn_Al(+2) has a state in which atoms of the host have joined or left their sites to take the further holes, which isn't counted. It would lie under the less positive charges for a Fermi level below 0.95 eV. The state that is given lies 0.83 eV above it.", "La_Al–Zn_Al(+3) has a state in which atoms of the host have joined or left their sites to take the further holes, which isn't counted. It would lie under the less positive charges for a Fermi level below 1.16 eV. The state that is given lies 2.36 eV above it."]}, "run_times": ["search of many r²SCAN relaxations, four at a time, in the small cell, 9 runs (80 atoms): 572 to 1,536 s each on 16 vCPUs (AMD EPYC).", "r²SCAN relaxation, in the main cell, 69 runs: 32 to 403 s each on 8 vCPUs (AMD EPYC, Intel Xeon).", "HSE06 band edges, in the primitive cell (10 atoms): 9 s on 32 vCPUs (AMD EPYC).", "r²SCAN band edges, in the primitive cell, 2 runs (10 atoms): 8 to 29 s each on 32 vCPUs (AMD EPYC).", "HSE06 relaxation, in the main cell, 44 runs: 5 to 22 s each on one H100.", "r²SCAN relaxation, in the large cell: 32 s on 32 vCPUs (AMD EPYC).", "r²SCAN relaxation, in the large cell, 5 runs: 6 to 11 s each on one H100.", "PBE0 relaxation, in the main cell, 6 runs: 5 to 11 s each on one H100.", "PBE0 band edges, in the primitive cell (10 atoms): 10 s on 32 vCPUs (AMD EPYC)."]}